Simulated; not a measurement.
{"formula": "Hf2NbZn6", "space_group": "P6/mmm", "property": "plasma frequency and Fermi velocity", "method": {"name": "r²SCAN", "program": "The DFT code and BoltzTraP2 26.3.1", "known_error": "In our tests on 28 metals, its plasma frequencies missed the measured ones by 13% in the median and were mostly too high, most of all in the magnets Fe and FeSn, at 1.7 and 2.6 times the measured."}, "notes": ["BoltzTraP2 interpolated the bands from 132 irreducible k-points. The sums over the Fermi surface are at 300 K, without spin–orbit coupling. The plasma frequency is Drude's, unscreened. All electrons are taken to have one mean free path λ, which isn't calculated. Correlations that make electrons heavier are left out."], "structure": {"cell": {"a": 7.366, "c": 3.075}, "sites": [["Hf", "2c", "1/3", "2/3", 0], ["Nb", "1a", 0, 0, 0], ["Zn", "6k", 0.3309, 0, 0.5]], "relaxed_in": "r²SCAN", "starting_structure": "a calculated one from the Alexandria database"}, "values": {"plasma_frequency_eV": 3.54, "rms_fermi_velocity_1e5_m_per_s": 3.63, "resistivity_times_mean_free_path_1e-16_ohm_m2": 15.2, "lowest_plasma_frequency_eV": 3.08, "highest_plasma_frequency_eV": 4.3, "resistivity_times_mean_free_path_along_best_axis_1e-16_ohm_m2": 10.5, "resistivity_times_mean_free_path_along_worst_axis_1e-16_ohm_m2": 19.5}, "ground_state": {"method": "r²SCAN", "program": "dft", "energy_above_hull_meV_per_atom": 58, "magnetic_order": "none"}, "notes_on_the_results": {"notes": ["The plasma frequency is 3.08 eV in the ab plane and 4.30 along c, with a root mean square of 3.54. On their own k-mesh, these sums have 0.58 states per eV and atom at the Fermi level.", "The resistivity times λ is 19.5 × 10⁻¹⁶ Ω m² in the ab plane and 10.5 along c, with a harmonic mean of 15.2."]}, "run_times": {"this_property": ["r²SCAN single point with band energies, 2 runs (9 atoms, 351 k-points): 18 s (bands at 64 k-points) and 18 s (bands at 132 k-points) on 4 vCPUs (AMD EPYC).", "r²SCAN single point with band energies (9 atoms, 351 k-points, bands at 320 k-points): 18 s on 16 vCPUs (AMD EPYC).", "BoltzTraP2, band interpolation and Boltzmann transport, 2 runs (9 atoms): 6 s (6 bands, 64 irreducible k-points) and 7 s (8 bands, 132 irreducible k-points) on 4 vCPUs (AMD EPYC).", "Together these used 8.1 vCPU-minutes."]}}